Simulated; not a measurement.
{"formula": "Ca2Cr2O5", "space_group": "Ima2", "property": "band gap", "method": {"name": "HSE06, without phonons or spin–orbit coupling", "program": "dft", "known_error": "In our tests on 44 magnetic insulators of 3d metals, HSE06 missed the measured gap, mostly an edge of absorption, by 0.7 eV on average, and was usually too wide."}, "notes": ["Whether the gap is direct is judged in the zone of the magnetic cell, which is twice as large as the crystal's primitive cell and folds its bands.", "The remaining notes are on the crystal's structure and ground state.", "r²SCAN+U can choose the wrong magnetic order, or give one to a crystal that really has none."], "values": {"band_gap_eV": 2.46, "gap_type": "indirect, but nearly direct", "least_direct_gap_eV": 2.48, "sizes_of_the_largest_moments_within_atomic_spheres_μB": {"Cr": 2.38}}, "structure": {"cell": {"a": 14.945, "b": 5.521, "c": 5.341}, "sites": [["Ca", "8c", 0.1039, 0.0213, 0], ["Cr", "4a", 0, 0, 0.4953], ["Cr", "4b", 0.25, 0.5663, 0.0489], ["O", "4b", 0.25, 0.6197, 0.4026], ["O", "8c", 0.013, 0.7483, 0.2466], ["O", "8c", 0.1357, 0.0576, 0.4856]], "relaxed_in": "r²SCAN+U (U = 1 eV on Cr)", "starting_structure": "a calculated one from the Materials Project"}, "ground_state": {"method": "r²SCAN+U", "program": "dft", "energy_above_hull_meV_per_atom": 157, "band_gap_eV": 1.1, "magnetic_order": "antiferromagnetic"}, "run_times": {"this_property": ["HSE06 single point with band energies (36 atoms, 18 k-points, bands at 2 k-points, spin-polarised): 93 s on 16 vCPUs (AMD EPYC)."]}}